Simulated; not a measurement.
{"formula": "KYZnSe3", "space_group": "Cmcm", "property": "refractive index and optical absorption", "method": {"name": "r²SCAN+rVV10 by independent particles, moved to HSE06's gap, without excitons, local fields, phonons or spin–orbit coupling", "program": "dft", "known_error": "In our tests on 54 crystals with direct gaps over 1.2 eV, it missed the refractive index measured below the gap by 3% on average, while Abbe numbers were about a quarter too high, and absorption near the edge was often only half the measured."}, "notes": ["The onsets share the error of HSE06's gap. In our tests on 150 semiconductors to which it gave 1 to 4 eV, HSE06 missed the measured gap by 0.3 eV on average, and was up to about 1 eV too narrow in ionic ones.", "The remaining notes are on the crystal's structure and ground state.", "The gap in r²SCAN+rVV10 is typically 20 to 30% too narrow, by our tests."], "caution": "Some of these results are doubtful; see the notes after them.", "structure": {"cell": {"a": 4.098, "b": 14.406, "c": 10.875}, "sites": [["K", "4c", 0, 0.2536, 0.25], ["Y", "4a", 0, 0, 0], ["Zn", "4c", 0, 0.5381, 0.25], ["Se", "4c", 0, 0.9339, 0.25], ["Se", "8f", 0, 0.3703, 0.5633]], "relaxed_in": "r²SCAN+rVV10", "starting_structure": "a calculated one from the Alexandria database"}, "values": {"refractive_index_at_long_wavelengths": 2.32, "electronic_permittivity": 5.38, "refractive_index_at_589_nm": 2.45, "refractive_index_at_589_nm_by_polarisation": {"along a": 2.5, "along b": 2.36, "along c": 2.5}, "birefringence_at_long_wavelengths": 0.112, "birefringence_at_589_nm": 0.142, "abbe_number": 13, "onset_of_direct_absorption_at_1_per_μm_eV": 3.21, "onset_above_band_gap_eV": 0.2, "onset_of_direct_absorption_at_10_per_μm_eV": 3.69, "direct_absorption_at_589_nm_per_μm": 0, "efficiency_of_an_ideal_solar_cell_0.5_μm_thick_by_direct_absorption_percent": 2.6}, "ground_state": {"method": "r²SCAN+rVV10", "program": "dft", "energy_above_hull_meV_per_atom": 19, "magnetic_order": "none"}, "notes_on_the_results": {"notes": ["Every transition is moved up by 0.52 eV, which makes the least direct gap 3.08 eV, as in HSE06. The band gap in HSE06 is 3.01 eV, and without phonons nothing is absorbed between the two.", "The transition across r²SCAN+rVV10's least direct gap, at Γ, is weak: its Kane energy 2|p|²/m is 0.16 eV, as a mean over polarisations (0.47 along a, 0.00 along b and 0.00 along c). The first transition at that point whose mean Kane energy is 1 eV or more lies 0.19 eV higher.", "Some polarisation reaches 1 per μm at 3.18 eV, and at 3.27 eV all of them do, a spread of 0.09 eV. By axis, it is first reached at 3.18 eV along a, 3.27 eV along b and 3.27 eV along c.", "Up to 10 eV, the mean ε₂, smoothed by 0.1 eV, has peaks of 9.6 at 4.7 eV and 7.7 at 7.5 eV.", "Sunlight (AM1.5G) offers 1.8 mA/cm² above the band gap of 3.01 eV, of which a film 500 nm thick on a mirror, with no reflection at its front, absorbs 1.0 by direct transitions. With only the radiative loss of a perfect absorber with that gap, a film's efficiency would be 2.6%.", "Spin–orbit coupling, which is left out, narrows the band gap by 0.08 eV, and may move the onsets by as much."]}, "run_times": {"this_property": ["HSE06 single point with band energies (12 atoms, 48 k-points, bands at 1 k-point): 32 s on 16 vCPUs (Intel Xeon).", "r²SCAN+rVV10 single point with independent-particle optics (12 atoms, 81 k-points, 148 bands, k·p interpolation between the k-points): 2.1 min on 4 vCPUs (Intel Xeon).", "r²SCAN+rVV10 single point with independent-particle optics (12 atoms, 81 k-points, 1 k-point for the optics, 36 empty bands): 51 s on 4 vCPUs (Intel Xeon).", "Together these used 20 vCPU-minutes."]}}